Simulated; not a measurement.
{"material": "amorphous SiO₂/largely crystalline HfO₂ with an oxide layer of 75% La and 25% Ga", "family": "dipole layers between amorphous silica and largely crystalline hafnia", "design": {"dopant": "La", "codopant": "Ga", "share": 25}, "added_cations_1e14_per_cm2": {"Ga": 1.81, "La": 5.44}, "method": "Learned potentials made this structure. NEP89 quenched the two films, and PET-MAD relaxed them, and then, with every mass set to 25 u, melted the middle of the stack at 5000 K, held it at 3200 K for 4.5 ps, cooled it to 1400 K in 9 ps and then to 100 K, and relaxed it. r²SCAN at 500 eV (PAW, Γ point, dipole correction) then relaxed it for up to 12 steps, towards 0.12 eV/Å. Atoms tagged 0 stayed where the potentials put them, and those tagged 2 moved as one body. The undoped stacks' and crystalline oxides' values were calculated beforehand in the DFT code, with the same PAW files. A threshold shift is the vacuum step of a blank, which is the same stack with a layer of HfO₂, less this stack's.", "check_against_measurements": "This method missed its check: for six elements, differences between mean shifts were 0.32 V off, where 0.25 was allowed and predicting no change gives 0.44. That supports a large change's direction, and not its size. The other quantities are unchecked. No measured shift was compared for Ga.", "limits": "There is no silicon channel, gate metal or fixed charge, and the layer was put at the interface by hand. The potentials have no explicit long-range electrostatics. PET-MAD's energies favour large dipoles more than r²SCAN's do, so it probably exaggerates differences between layers. The slab's free faces can set its gap. The melt's height is fixed by an assumed volume for each oxide, which the added thickness mostly repeats.", "note": "This is one small glass. Its step scatters from glass to glass by 0.6 to 1.2 V, depending on the layer, so only the mean of many is a prediction. A state's shares are as the DFT code divides it among the atoms, and another division would give other shares.", "zero_of_the_shifts": "The blank only adds HfO₂ to HfO₂, which should shift nothing, yet its vacuum step lies 0.26 ± 0.05 V from that of the stack with no layer, for an unknown cause. So the zero of these shifts is unsure by about that much, and those from the blank were mostly more negative than the measured ones.", "threshold_shift_of_all_cells_V": {"mean": -0.557, "standard_error": 0.062, "cells": 128, "mean_from_the_stack_with_no_layer": -0.292}, "r2SCAN": {"vacuum_step_hafnia_less_silica_eV": -1.273, "slab_gap_eV": 4.043, "highest_filled_state_shares": {"Si": 0.0, "O": 0.95, "Hf": 0.05, "La": 0.0, "Ga": 0.0}, "lowest_empty_state_shares": {"Si": 0.02, "O": 0.47, "Hf": 0.21, "La": 0.28, "Ga": 0.02}, "threshold_shift_V": -0.559, "largest_force_left_eV_per_angstrom": 0.057, "dopants": {"Ga": {"effective_coordination_number": 3.84, "oxygen_bond_angstrom": 1.841, "share_of_its_oxygens_on_Si": 0.88, "share_of_its_oxygens_on_Hf": 0.25}, "La": {"effective_coordination_number": 5.77, "oxygen_bond_angstrom": 2.417, "share_of_its_oxygens_on_Si": 0.36, "share_of_its_oxygens_on_Hf": 0.68}}, "Si_O_Si_bridges": 40, "oxygens_on_one_Si": 16, "O_O_bonds": 0}, "structure_from_the_learned_potentials": {"cell_angstrom": [10.5, 10.5, 30.0], "elements": "Si O O O O Si O Si O O O O O O O O Si O O O O Si Si O Si Si Si Si O O O O O O O O O Si O O O Si Si O O O Si O Si Si Si Si O O Si O O O O O O O Si Si O O Si Si O Si O O Hf O O O Hf O O Hf O Hf Hf Hf O O O Hf Hf Hf O O O O O O O O O O O Hf O Hf Hf O O O Hf Hf O Hf O Hf O O O O O Hf Hf O O O O O Hf O O O O Hf Hf O Hf O O O O O O O Hf Hf O O La O La O O O O O O La O O La O La La Ga Ga", "tags": "11111001100110100000000001110111011111111100100110011011011010110000000121211111112121121212121212212222112111111121222221222111221221112222122211111111111111111111", "positions_angstrom": [[0.005, 9.103, 10.938], [4.978, 8.932, 13.28], [6.366, 4.402, 18.881], [2.839, 7.185, 11.584], [3.953, 0.149, 10.544], [8.188, 0.898, 7.122], [1.486, 5.811, 5.473], [3.594, 0.826, 11.976], [9.573, 4.641, 14.142], [5.612, 6.841, 7.47], [10.018, 4.666, 8.733], [8.067, 3.338, 10.157], [5.924, 4.196, 11.702], [2.063, 1.444, 8.093], [8.942, 9.245, 10.54], [3.98, 1.221, 6.145], [5.26, 0.381, 6.715], [0.76, 6.857, 7.789], [5.217, 0.581, 8.316], [10.128, 4.132, 6.226], [8.543, 2.496, 7.449], [6.962, 6.324, 8.268], [1.515, 7.2, 6.382], [6.756, 0.891, 6.31], [4.861, 9.972, 9.424], [1.393, 6.617, 11.162], [9.384, 2.501, 10.696], [5.665, 1.748, 14.047], [9.312, 0.175, 6.148], [5.076, 1.213, 12.676], [8.367, 5.338, 11.822], [2.738, 10.251, 12.809], [3.102, 7.544, 6.596], [0.173, 8.948, 12.529], [5.676, 0.416, 15.148], [0.489, 7.677, 10.356], [6.275, 9.427, 10.056], [0.169, 1.349, 15.204], [1.058, 10.253, 10.387], [10.343, 1.792, 9.567], [6.653, 5.559, 9.67], [5.186, 9.268, 14.812], [1.259, 4.335, 6.187], [4.125, 8.691, 8.731], [1.709, 5.478, 10.036], [7.865, 5.227, 7.403], [2.407, 1.551, 6.463], [6.355, 8.322, 15.383], [9.773, 4.843, 12.553], [0.943, 5.465, 8.61], [9.067, 4.085, 7.482], [7.76, 9.169, 9.435], [3.89, 8.956, 15.75], [0.387, 9.993, 8.012], [8.586, 1.229, 13.269], [7.307, 2.013, 14.041], [1.448, 0.438, 5.767], [10.005, 1.822, 13.798], [2.965, 2.32, 11.841], [7.754, 7.709, 8.701], [10.206, 3.515, 11.668], [8.077, 10.421, 8.467], [7.256, 4.603, 10.853], [3.156, 7.455, 15.683], [0.643, 8.482, 5.83], [5.111, 9.277, 6.391], [0.287, 9.986, 6.389], [4.492, 8.036, 7.274], [2.027, 2.975, 5.729], [0.948, 0.635, 9.014], [1.867, 4.512, 7.69], [0.547, 10.268, 15.058], [8.612, 9.624, 22.988], [0.893, 2.569, 20.208], [4.731, 9.617, 24.474], [8.869, 0.908, 19.019], [10.336, 0.853, 20.406], [4.03, 6.256, 16.389], [0.804, 4.38, 18.147], [7.737, 7.734, 16.536], [6.586, 7.835, 18.601], [5.052, 7.849, 20.385], [0.777, 0.862, 24.085], [2.453, 9.613, 19.449], [7.497, 0.875, 22.705], [6.171, 6.156, 20.584], [8.869, 4.32, 18.869], [6.028, 0.87, 24.099], [7.622, 6.056, 19.205], [3.369, 6.108, 22.994], [3.711, 9.643, 20.984], [1.922, 9.61, 24.513], [1.14, 8.124, 18.925], [4.731, 6.111, 24.476], [3.69, 6.056, 20.755], [1.923, 6.107, 24.513], [1.007, 0.363, 18.572], [7.176, 6.123, 24.527], [1.926, 2.608, 24.512], [8.862, 6.167, 20.816], [4.781, 4.367, 22.511], [0.779, 7.86, 24.09], [4.777, 0.865, 22.513], [0.778, 4.36, 24.089], [7.419, 0.958, 16.424], [3.656, 0.686, 18.865], [4.734, 2.619, 24.468], [8.892, 2.663, 20.859], [7.627, 2.625, 19.168], [10.313, 7.796, 20.432], [3.869, 4.174, 18.499], [4.903, 0.937, 20.4], [1.777, 7.532, 16.513], [10.338, 4.304, 20.29], [10.024, 0.874, 22.501], [6.122, 9.691, 20.446], [10.028, 7.868, 22.506], [4.781, 7.859, 22.516], [9.981, 9.623, 24.459], [6.028, 4.37, 24.101], [8.614, 6.123, 22.994], [9.35, 7.915, 15.363], [7.499, 7.871, 22.708], [7.177, 2.621, 24.521], [7.174, 9.621, 24.518], [8.115, 9.679, 17.097], [4.859, 4.34, 20.364], [3.763, 8.12, 18.915], [2.25, 0.86, 22.697], [9.982, 6.118, 24.467], [3.687, 2.639, 20.856], [8.612, 2.624, 22.99], [3.367, 9.611, 22.996], [0.944, 9.658, 20.863], [7.646, 9.645, 19.165], [8.356, 10.255, 13.899], [10.026, 4.372, 22.505], [2.255, 7.858, 22.704], [7.499, 4.376, 22.71], [2.251, 4.359, 22.699], [9.368, 1.433, 16.225], [9.985, 2.62, 24.461], [6.03, 7.867, 24.103], [3.367, 2.611, 22.991], [7.61, 5.795, 16.936], [8.653, 1.374, 11.674], [2.406, 6.158, 18.511], [2.909, 7.154, 14.131], [2.164, 2.447, 18.161], [8.88, 9.496, 20.781], [6.172, 2.517, 20.503], [6.516, 0.854, 18.318], [1.18, 2.391, 15.874], [4.937, 3.069, 14.607], [7.397, 2.884, 16.964], [3.886, 4.197, 12.399], [9.06, 7.774, 18.641], [0.856, 6.026, 20.419], [5.474, 4.498, 16.688], [0.538, 5.883, 12.34], [0.179, 9.126, 17.093], [9.596, 4.112, 16.348], [3.218, 8.468, 12.859], [9.814, 9.144, 14.056]]}, "structure_after_r2SCAN": {"cell_angstrom": [10.5, 10.5, 30.0], "elements": "Si O O O O Si O Si O O O O O O O O Si O O O O Si Si O Si Si Si Si O O O O O O O O O Si O O O Si Si O O O Si O Si Si Si Si O O Si O O O O O O O Si Si O O Si Si O Si O O Hf O O O Hf O O Hf O Hf Hf Hf O O O Hf Hf Hf O O O O O O O O O O O Hf O Hf Hf O O O Hf Hf O Hf O Hf O O O O O Hf Hf O O O O O Hf O O O O Hf Hf O Hf O O O O O O O Hf Hf O O La O La O O O O O O La O O La O La La Ga Ga", "tags": "11111001100110100000000001110111011111111100100110011011011010110000000121211111112121121212121212212222112111111121222221222111221221112222122211111111111111111111", "positions_angstrom": [[0.046, 9.087, 10.88], [5.503, 8.634, 13.168], [7.191, 4.031, 18.813], [2.904, 7.214, 11.517], [4.017, 0.163, 10.588], [8.188, 0.898, 7.122], [1.486, 5.811, 5.473], [3.878, 0.671, 12.131], [9.806, 4.482, 14.107], [5.612, 6.841, 7.47], [10.018, 4.666, 8.733], [8.116, 3.275, 10.253], [6.08, 4.209, 11.818], [2.063, 1.444, 8.093], [8.974, 9.224, 10.512], [3.98, 1.221, 6.145], [5.26, 0.381, 6.715], [0.76, 6.857, 7.789], [5.217, 0.581, 8.316], [10.128, 4.132, 6.226], [8.543, 2.496, 7.449], [6.962, 6.324, 8.268], [1.515, 7.2, 6.382], [6.756, 0.891, 6.31], [4.861, 9.972, 9.424], [1.466, 6.626, 11.136], [9.468, 2.468, 10.718], [6.05, 1.472, 14.062], [9.312, 0.175, 6.148], [5.448, 0.978, 12.678], [8.51, 5.323, 11.84], [3.195, 9.965, 12.956], [3.102, 7.544, 6.596], [0.269, 8.981, 12.453], [6.108, 0.107, 15.1], [0.522, 7.653, 10.324], [6.282, 9.417, 10.044], [0.721, 1.081, 15.105], [1.098, 10.25, 10.366], [10.36, 1.79, 9.531], [6.752, 5.538, 9.694], [5.695, 8.968, 14.708], [1.259, 4.335, 6.187], [4.125, 8.691, 8.731], [1.724, 5.482, 10.013], [7.865, 5.227, 7.403], [2.407, 1.551, 6.463], [6.912, 8.114, 15.319], [9.922, 4.805, 12.534], [0.943, 5.465, 8.61], [9.067, 4.085, 7.482], [7.768, 9.165, 9.431], [4.366, 8.506, 15.56], [0.387, 9.993, 8.012], [8.979, 1.111, 13.313], [7.676, 1.854, 14.064], [1.448, 0.438, 5.767], [10.458, 1.619, 13.752], [3.222, 2.142, 12.254], [7.754, 7.709, 8.701], [10.336, 3.487, 11.635], [8.077, 10.421, 8.467], [7.358, 4.602, 10.899], [3.826, 6.918, 15.468], [0.643, 8.482, 5.83], [5.111, 9.277, 6.391], [0.287, 9.986, 6.389], [4.492, 8.036, 7.274], [2.027, 2.975, 5.729], [0.948, 0.635, 9.014], [1.867, 4.512, 7.69], [1.022, 9.99, 14.969], [9.513, 9.222, 22.833], [1.755, 2.14, 20.017], [5.632, 9.215, 24.319], [9.676, 0.515, 18.914], [11.194, 0.443, 20.244], [4.794, 5.845, 16.209], [1.616, 3.983, 18.063], [8.284, 7.428, 16.449], [7.384, 7.477, 18.454], [5.893, 7.471, 20.229], [1.678, 0.461, 23.93], [3.299, 9.221, 19.253], [8.398, 0.473, 22.549], [7.052, 5.826, 20.476], [9.672, 3.936, 18.703], [6.929, 0.468, 23.943], [8.458, 5.683, 19.091], [4.27, 5.706, 22.838], [4.561, 9.252, 20.802], [2.823, 9.208, 24.357], [1.984, 7.711, 18.73], [5.632, 5.71, 24.32], [4.56, 5.656, 20.591], [2.824, 5.706, 24.357], [1.801, -0.081, 18.348], [8.077, 5.722, 24.371], [2.827, 2.207, 24.356], [9.749, 5.755, 20.656], [5.682, 3.966, 22.355], [1.68, 7.459, 23.934], [5.678, 0.463, 22.358], [1.679, 3.958, 23.933], [8.068, 0.571, 16.289], [4.469, 0.313, 18.695], [5.635, 2.218, 24.312], [9.775, 2.294, 20.697], [8.442, 2.234, 19.059], [11.182, 7.397, 20.276], [4.677, 3.744, 18.36], [5.768, 0.53, 20.215], [2.403, 6.865, 16.226], [11.2, 3.899, 20.094], [10.925, 0.473, 22.346], [6.993, 9.279, 20.353], [10.929, 7.467, 22.35], [5.682, 7.458, 22.361], [10.882, 9.222, 24.304], [6.929, 3.968, 23.945], [9.515, 5.722, 22.838], [9.886, 7.593, 15.241], [8.4, 7.47, 22.553], [8.078, 2.219, 24.365], [8.075, 9.219, 24.362], [8.862, 9.335, 16.97], [5.689, 3.922, 20.234], [4.602, 7.723, 18.738], [3.151, 0.458, 22.542], [10.883, 5.716, 24.312], [4.56, 2.226, 20.707], [9.513, 2.222, 22.834], [4.268, 9.209, 22.84], [1.827, 9.254, 20.686], [8.504, 9.275, 19.07], [8.744, 10.19, 14.124], [10.927, 3.97, 22.349], [3.156, 7.457, 22.548], [8.4, 3.975, 22.554], [3.152, 3.958, 22.543], [9.985, 1.223, 16.185], [10.886, 2.218, 24.306], [6.931, 7.466, 23.947], [4.268, 2.21, 22.835], [8.365, 5.471, 16.836], [8.899, 1.273, 11.726], [3.245, 5.732, 18.393], [3.726, 6.582, 13.886], [2.941, 2.026, 17.933], [9.77, 9.11, 20.652], [7.035, 2.116, 20.414], [7.279, 0.448, 18.282], [1.802, 2.108, 15.682], [5.316, 2.745, 14.717], [8.019, 2.483, 16.886], [4.125, 4.098, 12.753], [9.868, 7.434, 18.546], [1.723, 5.632, 20.277], [6.269, 4.104, 16.597], [0.645, 5.898, 12.348], [0.957, 8.593, 16.898], [10.27, 3.818, 16.244], [3.731, 8.2, 12.787], [10.148, 8.963, 14.073]]}, "run_times": ["melt and quench of 2 cells with the learned potential PET-MAD, 64 runs (164 atoms): 2,234 to 7,259 s each on 4 vCPUs (AMD EPYC, Intel Xeon).", "r²SCAN relaxation, 128 runs (164 atoms): 120 to 1,363 s each on 16 vCPUs (AMD EPYC, Intel Xeon).", "HSE06 single point, 4 runs (164 atoms): 431 to 812 s each on 16 vCPUs (AMD EPYC, Intel Xeon)."]}